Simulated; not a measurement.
{"series": "Layers of Ir*, on the faces of conductors", "what_changes": "the face", "about": "These values are gathered from the members' own records, and the series may have further members that aren't given here. A pair of members is compared in the methods that have both. The methods disagree on it if two put it in opposite orders, each by more than any stated margin, and it's otherwise too close to tell if one is within that margin. Signs are counted likewise. A percentage is null where the mean size is within the margin. Agreement between methods doesn't show that they're right.", "quantities": [{"quantity": "the rise in the mean energy of a copy from a lone one to 5 a nm², with the layer's energy taken as linear between the calculated counts, in eV", "methods_and_checks": ["Plane-wave PAW DFT. rev-vdW-DF2 made the structures and vibrations, from starts that learned potentials proposed, and r²SCAN+rVV10, optB88-vdW and RPBE are single points on those structures. optB88-vdW is close kin to rev-vdW-DF2, so their agreement shows little. RPBE has no dispersion, so it binds large fragments too weakly, to the slab and to each other. A star marks what is adsorbed. Energies are electronic, with no zero-point energy unless they say so. PET-MAD ran with D3 dispersion. Each layer is the lowest that was found with every copy whole and touching the slab, and with no atom of the slab over about 1.8 Å from its site. It has to repeat with the cell, so an order that doesn't fit is missed. Copies may not come within bonding distance, of about 1.25 single bonds, except by metal, Si or B atoms, or as bare P. Nothing here tests a layer against breaking up, or against a compound of the film. Against the 7 densest layers seen in vacuum on Ru and Rh, the mean absolute error was 0.10 of a layer (17% of the mean size) in rev-vdW-DF2, 0.14 (23%) in r²SCAN+rVV10, 0.10 (17%) in optB88-vdW and 0.08 (14%) in RPBE. Ours end where one more molecule binds by under 30 kT, partly at assumed temperatures, and Cl's and Br's were 56% and 31% too dense in rev-vdW-DF2, though slow sticking may limit the measured ones. Against 2 measured falls of binding with coverage on Ru, the mean absolute error was 0.18 eV (41% of the mean size) in rev-vdW-DF2, 0.15 (34%) in r²SCAN+rVV10, 0.18 (40%) in optB88-vdW and 0.07 (16%) in RPBE. So rev-vdW-DF2 met our pass mark (20% in the layers, and 0.2 eV and 50% in the falls). No measured case was of a large ligand, or on Mo or a compound."], "members": [{"member": "Ir(100)", "rev-vdW-DF2": -0.53, "r²SCAN+rVV10": -0.57, "optB88-vdW": -0.46, "RPBE": -0.45}, {"member": "Ir(111)", "rev-vdW-DF2": -0.84, "r²SCAN+rVV10": -0.88, "optB88-vdW": -0.81, "RPBE": -0.83}, {"member": "Ir(211)", "rev-vdW-DF2": -0.47, "r²SCAN+rVV10": -0.45, "optB88-vdW": -0.43, "RPBE": -0.41}, {"member": "IrAl(110)", "rev-vdW-DF2": -0.55, "r²SCAN+rVV10": -0.59, "optB88-vdW": -0.47, "RPBE": -0.52}, {"member": "IrSi(011)", "note": "It includes a rebuilding of the face, and so isn't only the copies' effect on each other.", "rev-vdW-DF2": -0.23, "r²SCAN+rVV10": -0.28, "optB88-vdW": -0.19, "RPBE": -0.25}], "agreement": {"margin": 0.03, "all methods but RPBE": {"on_each_member's_sign": {"agree": 5, "disagree": 0}, "on_each_pair's_order": {"agree": 8, "disagree": 0, "too_close_to_tell": 2}}, "all methods": {"on_each_member's_sign": {"agree": 5, "disagree": 0}, "on_each_pair's_order": {"agree": 8, "disagree": 0, "too_close_to_tell": 2}}, "r²SCAN+rVV10 against rev-vdW-DF2": {"on_each_member's_sign": {"agree": 5, "disagree": 0}, "on_each_pair's_order": {"agree": 9, "disagree": 0, "too_close_to_tell": 1}, "mean_difference": -0.03, "mean_absolute_difference_as_percent_of_the_mean_size": 7.3, "mean_absolute_difference_in_changes_between_members_as_percent_of_their_mean_size": 10.8}, "optB88-vdW against rev-vdW-DF2": {"on_each_member's_sign": {"agree": 5, "disagree": 0}, "on_each_pair's_order": {"agree": 8, "disagree": 0, "too_close_to_tell": 2}, "mean_difference": 0.052, "mean_absolute_difference_as_percent_of_the_mean_size": 9.9, "mean_absolute_difference_in_changes_between_members_as_percent_of_their_mean_size": 10.0}, "RPBE against rev-vdW-DF2": {"on_each_member's_sign": {"agree": 5, "disagree": 0}, "on_each_pair's_order": {"agree": 9, "disagree": 0, "too_close_to_tell": 1}, "mean_difference": 0.032, "mean_absolute_difference_as_percent_of_the_mean_size": 7.6, "mean_absolute_difference_in_changes_between_members_as_percent_of_their_mean_size": 19.2}}}]}